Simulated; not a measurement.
{"formula": "C15H11ClN4", "space_group": "P-1", "property": "spin–orbit splittings at the band edges", "method": {"name": "r²SCAN with spin–orbit coupling", "program": "dft", "known_error": "In our tests on 11 semiconductors with no atom heavier than tellurium, r²SCAN's split-off energies were typically 5% under the measured ones (in Carrier and Wei, arXiv:cond-mat/0403409), while its gaps are usually too narrow, and its spin splittings have had only one test against measurement (Sakano et al., arXiv:1205.3005)."}, "notes": ["The bands, and so the gap, were made self-consistent with spin–orbit coupling, with no atom moved.", "The crystal has an inversion, which with time reversal keeps every level twofold, so no band's spins are split.", "Coordinates of k are in the reciprocal axes of the conventional cell.", "The remaining notes are on the crystal's structure and ground state.", "In a crystal of molecules, the gap in r²SCAN+rVV10 was typically 35 to 45% narrower than by G₀W₀ in our tests."], "values": {"r²SCAN_gap_without_the_coupling_eV": 2.16, "r²SCAN_gap_with_the_coupling_eV": 2.16, "valence_top_at": "Γ", "conduction_bottom_at": "zone-boundary point k = (0.5, 0, 0)", "valence_spin_splitting_meV": 0, "valence_spin_splitting_coefficient_α_eV_Å": 0, "conduction_spin_splitting_meV": 0, "conduction_spin_splitting_coefficient_α_eV_Å": 0}, "structure": {"cell": {"a": 6.631, "b": 7.132, "c": 13.776, "alpha": 78.08, "beta": 76.58, "gamma": 75.14}, "sites": [["C", "2i", 0.0016, 0.0608, 0.1641], ["C", "2i", 0.0098, 0.5508, 0.1734], ["C", "2i", 0.1066, 0.2583, 0.9778], ["C", "2i", 0.1054, 0.7639, 0.981], ["C", "2i", 0.1506, 0.3664, 0.8803], ["C", "2i", 0.2132, 0.0876, 0.1225], ["C", "2i", 0.2187, 0.5748, 0.1327], ["C", "2i", 0.2271, 0.7862, 0.5926], ["C", "2i", 0.2582, 0.8427, 0.489], ["C", "2i", 0.2663, 0.68, 0.0379], ["C", "2i", 0.3671, 0.2733, 0.5221], ["C", "2i", 0.3954, 0.3299, 0.4181], ["C", "2i", 0.4007, 0.7003, 0.6396], ["C", "2i", 0.4615, 0.8146, 0.4285], ["C", "2i", 0.4916, 0.8814, 0.3204], ["H", "2i", 0.0253, 0.5326, 0.752], ["H", "2i", 0.0322, 0.0234, 0.7612], ["H", "2i", 0.0672, 0.8132, 0.6369], ["H", "2i", 0.1252, 0.9119, 0.4518], ["H", "2i", 0.2577, 0.3949, 0.3834], ["H", "2i", 0.3127, 0.3828, 0.8503], ["H", "2i", 0.3431, 0.508, 0.1763], ["H", "2i", 0.3474, 0.118, 0.7216], ["H", "2i", 0.3777, 0.6607, 0.7212], ["H", "2i", 0.426, 0.702, 0.0064], ["H", "2i", 0.478, 0.961, 0.8571], ["N", "2i", 0.1524, 0.868, 0.8867], ["N", "2i", 0.265, 0.1804, 0.0305], ["N", "2i", 0.331, 0.944, 0.2755], ["N", "2i", 0.3731, 0.0165, 0.1766], ["Cl", "2i", 0.1097, 0.3099, 0.5916]], "relaxed_in": "r²SCAN+rVV10", "starting_structure": "a measured one from the Crystallography Open Database"}, "ground_state": {"method": "r²SCAN+rVV10", "program": "dft", "energy_above_hull_meV_per_atom": 283, "magnetic_order": "none"}, "notes_on_the_results": {"notes": ["Without the coupling, the conduction edge at the zone-boundary point k = (0.5, 0, 0) has three levels within 224 meV. With it, the second pair of levels there lies 163 meV higher than the first, and the third 224 meV higher. The closest fit to one threefold level has a split-off energy of under 1 meV. That doesn't count as a value, since unrelated levels can fit so small an energy by chance.", "Without the coupling, the valence edge isn't a threefold level that lies clear of the other bands, so it gets no split-off energy."]}, "run_times": {"this_property": ["r²SCAN single point, 2 runs (62 atoms): 7 s (24 k-points) and 30 s (72 k-points) on 16 vCPUs.", "r²SCAN single point with band energies, 2 runs (62 atoms, 24 k-points): 14 s (bands at 53 k-points) and 41 s (bands at 110 k-points) on 16 vCPUs.", "r²SCAN+SOC single point with band energies (62 atoms, 24 k-points, with a search for the band edges over many further k-points): 53 s on 16 vCPUs (Intel Xeon).", "Together these used 39 vCPU-minutes."]}}